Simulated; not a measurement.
{"formula": "Na5Y4Si4O16F", "space_group": "I-4", "property": "Seebeck coefficient against doping and temperature", "of": {"carriers": "electrons"}, "method": {"name": "Boltzmann equation at a constant relaxation time, on r²SCAN's bands with spin–orbit coupling", "program": "The DFT code and BoltzTraP2 26.3.1", "known_error": "In our only tests with gaps over 1 eV in r²SCAN, on three oxides and TiCoSb, whose gaps reach 2.2 eV, it fell short of all 14 measured coefficients, typically by a third. Our checks add no k-points between the lines that a note describes, so a value can occasionally be off by several times what they show, above all where many bands cross near an edge, as in a supercell."}, "notes": ["Each mass is that of one parabolic band with as many electrons and the same conductivity or Seebeck coefficient.", "The values without an axis are for grains of all orientations side by side.", "While one sign of carrier conducts, the coefficient depends on how the relaxation time changes with energy, and not on its length. The second set of values has scattering in proportion to the density of states, which in doped crystals missed measurements by more, nearly always falling short, and sometimes had the wrong sign.", "The highest power factor is sought among the dopings of 10¹⁷ to 10²¹ per cm³ that give the coefficient the carriers' own sign, and leave the Fermi level within 0.5 eV of the gap.", "Doping only moves the Fermi level in the static crystal's bands, which is crude at 10²¹ per cm³. Phonon drag and polarons are left out, and whether the crystal can be so doped or so heated isn't calculated.", "The remaining notes are on the crystal's structure and ground state.", "The gap in r²SCAN is typically 20 to 30% too narrow, by our tests."], "caution": "Some of these results are doubtful; see the notes after them.", "values": {"net_doping_per_cm3": [1e+18, 1e+19, 1e+20, 1e+21], "seebeck_coefficient_microvolt_per_K": {"300 K": [-412, -221, -73, null], "600 K": [-503, -307, -131, null], "900 K": [-555, -358, -173, null]}, "seebeck_coefficient_with_scattering_by_density_of_states_microvolt_per_K": {"300 K": [-366, -178, -46, null], "600 K": [-453, -259, -90, null], "900 K": [-503, -307, -125, null]}, "seebeck_coefficient_by_axis_microvolt_per_K": {"a": {"300 K": [-412, -221, -73, null], "600 K": [-502, -307, -131, null], "900 K": [-555, -358, -172, null]}, "c": {"300 K": [-412, -221, -73, null], "600 K": [-503, -307, -131, null], "900 K": [-556, -359, -173, null]}}, "conductivity_over_relaxation_time_1e18_per_ohm_m_s": {"300 K": [0.052, 0.51, 4.9, null], "600 K": [0.05, 0.49, 4.7, null], "900 K": [0.047, 0.47, 4.5, null]}, "conductivity_over_relaxation_time_by_axis_1e18_per_ohm_m_s": {"a": {"300 K": [0.053, 0.52, 5.0, null], "600 K": [0.051, 0.5, 4.8, null], "900 K": [0.048, 0.48, 4.6, null]}, "c": {"300 K": [0.05, 0.49, 4.7, null], "600 K": [0.047, 0.47, 4.5, null], "900 K": [0.045, 0.45, 4.3, null]}}, "fermi_level_above_the_conduction_band_bottom_eV": {"300 K": [-0.06, 0.01, 0.14, null], "600 K": [-0.17, -0.05, 0.12, null], "900 K": [-0.31, -0.13, 0.09, null]}, "conductivity_mass_in_electron_masses": {"300 K": [0.55, 0.55, 0.58, null], "600 K": [0.57, 0.57, 0.6, null], "900 K": [0.6, 0.6, 0.63, null]}, "seebeck_mass_in_electron_masses": {"300 K": [0.53, 0.53, 0.54, null], "600 K": [0.54, 0.54, 0.54, null], "900 K": [0.54, 0.54, 0.54, null]}, "highest_power_factor_over_relaxation_time_1e10_W_per_m_K2_s": {"300 K": 3.0, "600 K": 8.1, "900 K": 14}, "doping_at_that_power_factor_per_cm3": {"300 K": 3e+19, "600 K": 9e+19, "900 K": 1e+20}, "seebeck_coefficient_at_that_power_factor_microvolt_per_K": {"300 K": -132, "600 K": -136, "900 K": -148}, "gap_of_these_bands_eV": 5.69}, "structure": {"cell": {"a": 11.556, "c": 5.401}, "sites": [["Na", "2a", 0, 0, 0], ["Na", "8g", 0.0891, 0.3946, 0.489], ["Y", "8g", 0.1154, 0.8177, 0.476], ["Si", "8g", 0.1037, 0.2471, 0.9887], ["O", "8g", 0.0338, 0.2076, 0.741], ["O", "8g", 0.0486, 0.1853, 0.2316], ["O", "8g", 0.1093, 0.3873, 0.0183], ["O", "8g", 0.2036, 0.7638, 0.0667], ["F", "2b", 0, 0, 0.5]], "relaxed_in": "r²SCAN", "starting_structure": "a calculated one from the Materials Project"}, "ground_state": {"method": "r²SCAN", "program": "dft", "energy_above_hull_meV_per_atom": 3, "magnetic_order": "none"}, "notes_on_the_results": {"notes": ["The bands have a gap of 5.69 eV, against a gap of 5.69 eV without spin–orbit coupling.", "Within 0.3 eV of their bottom, the conduction bands have minima at Γ (one valley).", "The sums count the calculated bands' states within 1.2 eV of the band edges, with BoltzTraP2's limit on the Fermi function's argument (fd._FD_XMAX) set to 60. For the second set, our script finds the mean squared velocity at each energy in bins of 0.005 meV, on up to eight randomly shifted k-meshes.", "BoltzTraP2 interpolated the bands from 316 k-points that symmetry leaves distinct, and misses further points near the edges by about 1 meV. The crystal's lattice planes lie up to 8.2 Å apart, so each k-point near a band edge was put on a line of 16 across the zone, at right angles to those planes. As a check, the sums were repeated with lines of half as many, with other random shifts. That changes the given tables of Seebeck coefficients and conductivities by 1% or less, with a coefficient's size taken as at least 86 μV/K and at most 500.", "A null Seebeck coefficient at one doping is where the Fermi level would lie over 0.5 eV beyond the gap, which wasn't calculated."]}, "run_times": {"this_property": ["r²SCAN+SOC single point with band energies, 3 runs (30 atoms, 24 k-points): from 20 s (bands at 3 k-points) to 88 s (bands at 57 k-points) on 16 vCPUs (Intel Xeon), summing to 2.6 min.", "r²SCAN+SOC single point with band energies, 2 runs (30 atoms, 24 k-points, bands at 133 k-points): 4.1 to 5.3 min each on 16 vCPUs (Intel Xeon).", "BoltzTraP2, band interpolation and Boltzmann transport, 2 runs (30 atoms, 40 bands): 36 s (134 irreducible k-points) and 40 s (316 irreducible k-points) on 4 vCPUs (Intel Xeon).", "BoltzTraP2, band interpolation and search for valleys (30 atoms, 40 bands, 56 irreducible k-points): 3 s on 4 vCPUs (AMD EPYC).", "Together these used 3.3 vCPU-hours."]}}